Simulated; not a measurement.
{"formula": "Na3BiMg2O6", "space_group": "C2/m", "property": "band gap under pressure", "method": {"name": "r²SCAN, from cells of slightly less and more volume with the shape and atoms relaxed, at 0 K", "program": "dft", "known_error": "In our tests of r²SCAN on nine mostly stiff crystals without moments, the gap's dE/d ln V was on average 1.0 eV from the measured one and its dE/dP 7 meV per GPa, though a soft crystal's error per GPa can be many times that."}, "notes": ["The slopes leave out spin–orbit coupling, which can change them.", "The remaining notes are on the crystal's structure and ground state.", "The gap in r²SCAN is typically 20 to 30% too narrow, by our tests."], "values": {"gap_slope_with_pressure_meV_per_GPa": 42.6, "gap_slope_with_log_volume_eV": -4.2, "least_direct_gap_slope_with_log_volume_eV": -3.85, "hydrostatic_bulk_modulus_GPa": 98.5}, "structure": {"cell": {"a": 5.426, "b": 9.402, "c": 5.7, "beta": 108.42}, "sites": [["Na", "2a", 0, 0, 0], ["Na", "4g", 0, 0.3278, 0], ["Bi", "2d", 0, 0.5, 0.5], ["Mg", "4h", 0, 0.1664, 0.5], ["O", "4i", 0.2395, 0, 0.7088], ["O", "8j", 0.2346, 0.3348, 0.7085]], "relaxed_in": "r²SCAN", "starting_structure": "a calculated one from the Materials Cloud three-dimensional crystals database, as copied in the data set Massive Atomic Diversity"}, "ground_state": {"method": "r²SCAN", "program": "dft", "energy_above_hull_meV_per_atom": 0, "band_gap_eV": 2.62, "band_gap_with_spin_orbit_eV": 2.64, "magnetic_order": "none"}, "notes_on_the_results": {"notes": ["With 2% less and more volume (steps of 0.02 in ln V), and the shape and atoms relaxed, the pressure changes by +2.06 and −1.88 GPa, which is a bulk modulus of 98.5 GPa. Each 1% of volume changes a by 0.29%, b by 0.29% and c by 0.42%, and the angles too.", "The r²SCAN gap changes by +85 meV when squeezed and by −83 meV when stretched, so dE/d ln V is −4.20 eV and dE/dP is 42.6 meV per GPa.", "The least direct gap changes by +78 meV when squeezed and by −77 meV when stretched, so its dE/d ln V is −3.85 eV and its dE/dP is 39.1 meV per GPa."]}, "run_times": {"this_property": ["r²SCAN relaxation in a fixed cell, 7 runs (12 atoms, 294 k-points): from 8 s (1 step) to 17 s (4 steps) on 16 vCPUs (AMD EPYC), summing to 89 s.", "r²SCAN single point with band energies, 3 runs (12 atoms, 80 k-points, bands at 81 k-points): 15 to 16 s each on 4 vCPUs (AMD EPYC), summing to 46 s.", "Together these used 27 vCPU-minutes."]}}